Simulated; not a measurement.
{"formula": "KAg2PS4", "space_group": "I-42m", "property": "relaxed structure and ground state", "method": {"name": "rVV10", "program": "VASP 6.6.1", "in_general": "The crystal is relaxed with density functional theory in VASP, a plane-wave PAW code, using rVV10, a nonlocal van der Waals functional, with spin. DFT starts from a learned potential's guess (PET-MAD or PET-OMat) where that lies near the starting structure, and from the starting structure too where the guess goes far. A few collinear magnetic orders are tried wherever a moment survives, and the relaxation keeps the starting symmetry unless such an order lowers it. All this is at 0 K, for perfectly ordered crystals, without zero-point energy, spin–orbit coupling or a Hubbard U. VASP gives the energies, forces and stresses, and our own optimiser moves the atoms and the cell, with the stress corrected for the finite cutoff."}, "values": {"volume_Å3_per_atom": 23.01, "density_g_per_cm3": 3.73, "formation_energy_eV_per_atom": -0.515, "band_gap_eV": 0.85, "least_direct_gap_eV": 1.61, "magnetic_order": "none"}, "structure": {"cell": {"a": 6.696, "c": 8.213}, "sites": [["K", "2a", 0, 0, 0], ["Ag", "4d", 0, 0.5, 0.25], ["P", "2b", 0, 0, 0.5], ["S", "8i", 0.1827, 0.1827, 0.3592]], "relaxed_in": "rVV10", "starting_structure": "a measured one from the Crystallography Open Database", "before_relaxation": {"space_group": "I-42m", "cell": {"a": 6.647, "c": 8.169}, "sites": [["K", "2a", 0, 0, 0], ["Ag", "4d", 0, 0.5, 0.25], ["P", "2b", 0, 0, 0.5], ["S", "8i", 0.1813, 0.1813, 0.3602]]}}, "measured": ["Measured at an unlisted temperature: a = 6.647 Å and c = 8.169 Å (Wu and Bensch, Journal of Solid State Chemistry, 2008; COD 1509658). The relaxed volume is 2.0% larger. In the measured cell, the relaxed fractional coordinates put every atom within 0.02 Å of its measured place."], "notes_on_the_results": {"notes": ["Relaxed KAg₂PS₄: space group I-42m, 8 atoms in the primitive cell, 23.01 Å³ per atom, 3.73 g/cm³", "Neighbours: K has 8 S (4 at 3.22 and 4 at 3.42 Å) [KS₈ triangular dodecahedron]. Ag has 4 S at 2.61 Å [AgS₄, with angles of 97 and 140°]. P has 4 S at 2.08 Å. S has 1 P at 2.08 Å, 2 Ag at 2.61 Å and 2 K at 3.22 and 3.42 Å. The shortest K–Ag distance is 3.93 Å.", "Formation energy: −0.515 eV per atom, from bcc K (space group Im-3m), fcc Ag (space group Fm-3m), black P (space group Cmce; measured enthalpies start from red P or else from white P, which lies higher) and orthorhombic S₈ (space group Fddd).", "Magnetism: no moments survive from a start with parallel spins.", "Band gap (rVV10): 0.85 eV, indirect, from the zone-boundary point k = (0, 0, 1) to Γ. The least direct gap is 1.61 eV, at the zone-boundary point k = (0, 0, 1). Here k is in the reciprocal axes of the conventional cell."]}, "run_times": {"this_calculation": ["VASP, rVV10 single point, 2 runs (8 atoms): 35 s (3×3×3 k-mesh, spin-polarised, light settings) and 49 s (5×5×5 k-mesh) on 16 vCPUs.", "The learned potential PET-OMat, finite-difference Hessian to precondition DFT's relaxation (8 atoms): 9 s on 4 vCPUs (AMD EPYC).", "VASP, rVV10 relaxation (8 atoms, 3×3×3 k-mesh, 3 steps): 72 s on 16 vCPUs (AMD EPYC).", "VASP, rVV10 single point with band energies (8 atoms, 5×5×5 k-mesh, bands at 108 k-points): 95 s on 16 vCPUs (Intel Xeon).", "Together these used 68 vCPU-minutes."]}}